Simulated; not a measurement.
{"formula": "MnIrSb", "space_group": "F-43m", "property": "magnetic moments under pressure", "method": {"name": "r²SCAN, from cells of slightly less and more volume with the shape and atoms relaxed, at 0 K", "program": "dft", "known_error": "In our tests of r²SCAN on three strongly magnetic metals, the net moment's fall with pressure was within 12% of the measured one in two of them, but three times too small in YFe₂, and in 29 crystals whose d ln m/d ln V was 1 or more, another meta-GGA found no magnetic order in half, and typically differed by a factor of two in the rest."}, "notes": ["r²SCAN can give V, Cr or Mn moments that are too large, or that the real metal lacks, and may then make it far too soft. In one test, on ten metals in which a third or more of the atoms were of those elements and had at least 1 μB, three bulk moduli were 24 to 43% below the measured ones, and the rest within 18%.", "The values leave out spin–orbit coupling.", "The remaining notes are on the crystal's structure and ground state.", "r²SCAN can give a metal moments that are too large, or that the real one lacks, and can choose the wrong order.", "r²SCAN's large moments on Mn made several metals' volumes over 5% too large in our tests."], "caution": "The crystal's structure or ground state is in some doubt; see the notes after the results.", "structure": {"cell": {"a": 6.114}, "sites": [["Mn", "4a", 0, 0, 0], ["Ir", "4c", 0.25, 0.25, 0.25], ["Sb", "4b", 0.5, 0.5, 0.5]], "relaxed_in": "r²SCAN", "starting_structure": "a calculated one from the Materials Project"}, "values": {"log_moment_slope_with_log_volume": 0.65, "hydrostatic_bulk_modulus_GPa": 137}, "ground_state": {"method": "r²SCAN", "program": "dft", "energy_above_hull_meV_per_atom": 38, "magnetic_order": "ferromagnetic", "kind_of_order_is_decided_in_this_method": false}, "notes_on_the_results": {"notes": ["With 2% less and more volume (steps of 0.02 in ln V), and the shape and atoms relaxed, in the same magnetic order, the pressure changes by +2.88 and −2.61 GPa, which is a bulk modulus of 137 GPa.", "The integral of the spin density's size, which is 1.49 μB per atom, changes by −1.33% when squeezed and by +1.26% when stretched, so d ln m/d ln V is 0.65. The net moment changes by −0.045 and +0.043 μB per formula unit.", "The remaining notes are on the crystal's structure and ground state.", "The magnetic order is undecided, since the lowest states are too close to rank with confidence.", "A non-collinear magnetic order, of which none was calculated, is likely to be lower."]}, "run_times": {"this_property": ["r²SCAN relaxation in a fixed cell, 3 runs (3 atoms, 15×15×15 k-mesh, spin-polarised, 1 step): 6 to 7 s each on 16 vCPUs (AMD EPYC), summing to 20 s."]}}